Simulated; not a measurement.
{"formula": "La2O2(CO3)", "space_group": "Cmcm", "property": "band gap", "method": {"name": "HSE06, without phonons or spin–orbit coupling, but for the values that name the coupling", "program": "dft", "known_error": "In our tests on crystals other than halides to which it gave 4 to 6 eV, HSE06 missed 14 measured band gaps by 0.4 eV on average, nearly always too narrow, and 28 edges of absorption by as much, either way."}, "notes": ["HSE06's band edges were sought on its k-mesh, at points where the ground state's bands lie at or near their edges, and where its own levels pointed to a narrower gap. So a place that symmetry doesn't fix is usually taken from those bands, and is only rough.", "Coordinates of k are in the reciprocal axes of the conventional cell."], "values": {"band_gap_eV": 5.46, "gap_type": "direct", "valence_top_at": "near k = (0.29, 1, 0)", "conduction_bottom_at": "near k = (0.29, 1, 0)", "least_direct_gap_eV": 5.46, "band_gap_with_spin_orbit_eV": 5.46}, "structure": {"cell": {"a": 4.017, "b": 7.178, "c": 15.992}, "sites": [["La", "8f", 0, 0.1657, 0.0953], ["C", "4c", 0, 0.4273, 0.25], ["O", "4c", 0, 0.2497, 0.25], ["O", "8f", 0, 0.1652, 0.5569], ["O", "8f", 0, 0.4872, 0.679]], "relaxed_in": "r²SCAN", "starting_structure": "a guess, made by putting other elements into another crystal's structure, and relaxing or resizing it with learned potentials"}, "ground_state": {"method": "r²SCAN", "program": "dft", "energy_above_hull_meV_per_atom": 22, "band_gap_eV": 4.31, "magnetic_order": "none"}, "notes_on_the_results": {"notes": ["Spin–orbit coupling doesn't change the gap in r²SCAN on this structure, and so is taken not to change HSE06's.", "The remaining notes are on the crystal's structure and ground state.", "The crystal lies 22 meV per atom above another structure of this formula, one from the Materials Project in space group C2/c."]}, "run_times": {"this_property": ["HSE06 single point with band energies (16 atoms, 30 k-points, bands at 4 k-points): 12 s on 16 vCPUs (AMD EPYC).", "r²SCAN+SOC single point with band energies (16 atoms, 48 k-points, with a search for the band edges over many further k-points): 14 s on 16 vCPUs (AMD EPYC).", "Together these used 6.9 vCPU-minutes.", "Of these, the runs added for a study of the band edges with spin–orbit coupling (methods run: r²SCAN+SOC) used 3.7 vCPU-minutes.", "A calculation may also rest on runs that weren't added for it."]}}